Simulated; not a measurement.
{"formula": "Cu4TiS4", "space_group": "I-42m", "property": "band gap under pressure", "method": {"name": "r²SCAN, from cells of slightly less and more volume with the shape and atoms relaxed, at 0 K", "program": "dft", "known_error": "In our tests of r²SCAN on nine mostly stiff crystals without moments, the gap's dE/d ln V was on average 1.0 eV from the measured one and its dE/dP 7 meV per GPa, though a soft crystal's error per GPa can be many times that."}, "notes": ["The remaining notes are on the crystal's structure and ground state.", "r²SCAN puts Cu's and Ag's filled d levels too high, so such a compound's gap is typically 0.6 to 1.1 eV too narrow, and can close."], "caution": "Some of these results are doubtful; see the notes after them.", "structure": {"cell": {"a": 5.414, "c": 10.552}, "sites": [["Cu", "4c", 0, 0.5, 0], ["Cu", "4e", 0, 0, 0.2585], ["Ti", "2a", 0, 0, 0], ["S", "8i", 0.2442, 0.2442, 0.1253]], "relaxed_in": "r²SCAN", "starting_structure": "a calculated one from the Materials Project"}, "values": {"gap_slope_with_pressure_meV_per_GPa": -0.6, "gap_slope_with_log_volume_eV": 0.05, "least_direct_gap_slope_with_log_volume_eV": -0.14, "hydrostatic_bulk_modulus_GPa": 83.5}, "ground_state": {"method": "r²SCAN", "program": "dft", "energy_above_hull_meV_per_atom": 0, "band_gap_eV": 1.6, "magnetic_order": "none"}, "notes_on_the_results": {"notes": ["With 2% less and more volume (steps of 0.02 in ln V), and the shape and atoms relaxed, the pressure changes by +1.77 and −1.58 GPa, which is a bulk modulus of 83.5 GPa. Each 1% of volume changes a by 0.31% and c by 0.37%.", "The r²SCAN gap changes by −1 meV when squeezed and by +1 meV when stretched, so dE/d ln V is 0.05 eV and dE/dP is −0.6 meV per GPa.", "The least direct gap changes by +3 meV when squeezed and by −2 meV when stretched, so its dE/d ln V is −0.14 eV and its dE/dP is 1.7 meV per GPa.", "A slope of under 1 eV in the volume is within the method's error, so even its sign is unsure."]}, "run_times": {"this_property": ["r²SCAN relaxation in a fixed cell, 5 runs (9 atoms, 245 k-points): from 9 s (1 step) to 23 s (3 steps) on 4 vCPUs (AMD EPYC), summing to 89 s.", "r²SCAN single point with band energies, 3 runs (9 atoms, 75 k-points, bands at 44 k-points): 7 to 12 s each on 4 vCPUs (AMD EPYC), summing to 31 s.", "Together these used 8.0 vCPU-minutes."]}}